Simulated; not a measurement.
{"series": "exchange with a surface group, as the face changes (reaction: GeH₄(g) + H* → GeH₃* + H₂(g); crystal: AlN; cover of the other sites: H)", "what_changes": "the face", "about": "These values are gathered from the members' own records, and the series may have further members that aren't given here. A pair of members is compared in the methods that have both. The methods disagree on it if two put it in opposite orders, each by more than any stated margin, and it's otherwise too close to tell if one is within that margin. Signs are counted likewise. A percentage is null where the mean size is within the margin. Agreement between methods doesn't show that they're right.", "quantities": [{"quantity": "the adsorption energy, in eV", "methods_and_checks": ["Plane-wave PAW DFT on slabs in the DFT code, with no zero-point terms. A learned potential proposed the structures, r²SCAN+rVV10 converged them, and any other method is a single point on those. This sort of step hasn't been checked against measurements. Where 17 of our saddles' energies from the gas were set against experiments, mostly for small molecules on silicon and metals, r²SCAN+rVV10 was off by 0.38 eV on average (70% of their mean size), and too low in 16. On the same structures the error was 0.30 eV (55%) in rev-vdW-DF2, 0.28 eV (51%) in RPBE. RPBE has no dispersion term, so can put a state that dispersion binds, as it does a large adsorbed molecule, far too high. The methods' agreement is therefore also counted without it."], "members": [{"member": "(0001), at a surface Al atom, with one top atom in four uncovered", "r²SCAN+rVV10": -0.96, "HSE06-D3(BJ)": -1.07, "rev-vdW-DF2": -0.89, "RPBE": -0.37, "ωB97M-V": -1.0}, {"member": "(0001)-2×2 with N adatoms, at a surface N adatom", "note": "Its own record lists a doubt.", "r²SCAN+rVV10": -0.24, "HSE06-D3(BJ)": -0.35, "rev-vdW-DF2": -0.22, "RPBE": 0.1, "ωB97M-V": -0.3}], "agreement": {"margin": 0.03, "all methods but RPBE": {"on_each_member's_sign": {"agree": 2, "disagree": 0}, "on_each_pair's_order": {"agree": 1, "disagree": 0}}, "all methods": {"on_each_member's_sign": {"agree": 1, "disagree": 1}, "on_each_pair's_order": {"agree": 1, "disagree": 0}}, "HSE06-D3(BJ) against r²SCAN+rVV10": {"on_each_member's_sign": {"agree": 2, "disagree": 0}, "on_each_pair's_order": {"agree": 1, "disagree": 0}, "mean_difference": -0.11, "mean_absolute_difference_as_percent_of_the_mean_size": 18.3, "mean_absolute_difference_in_changes_between_members_as_percent_of_their_mean_size": 0.0}, "rev-vdW-DF2 against r²SCAN+rVV10": {"on_each_member's_sign": {"agree": 2, "disagree": 0}, "on_each_pair's_order": {"agree": 1, "disagree": 0}, "mean_difference": 0.045, "mean_absolute_difference_as_percent_of_the_mean_size": 7.5, "mean_absolute_difference_in_changes_between_members_as_percent_of_their_mean_size": 6.9}, "ωB97M-V against r²SCAN+rVV10": {"on_each_member's_sign": {"agree": 2, "disagree": 0}, "on_each_pair's_order": {"agree": 1, "disagree": 0}, "mean_difference": -0.05, "mean_absolute_difference_as_percent_of_the_mean_size": 8.3, "mean_absolute_difference_in_changes_between_members_as_percent_of_their_mean_size": 2.8}, "RPBE against r²SCAN+rVV10": {"on_each_member's_sign": {"agree": 1, "disagree": 1}, "on_each_pair's_order": {"agree": 1, "disagree": 0}, "mean_difference": 0.465, "mean_absolute_difference_as_percent_of_the_mean_size": 77.5, "mean_absolute_difference_in_changes_between_members_as_percent_of_their_mean_size": 34.7}}}, {"quantity": "the reaction energy, in eV", "methods_and_checks": ["Plane-wave PAW DFT on slabs in the DFT code, with no zero-point terms. A learned potential proposed the structures, r²SCAN+rVV10 converged them, and any other method is a single point on those. This sort of step hasn't been checked against measurements. Where 17 of our saddles' energies from the gas were set against experiments, mostly for small molecules on silicon and metals, r²SCAN+rVV10 was off by 0.38 eV on average (70% of their mean size), and too low in 16. On the same structures the error was 0.30 eV (55%) in rev-vdW-DF2, 0.28 eV (51%) in RPBE. RPBE has no dispersion term, so can put a state that dispersion binds, as it does a large adsorbed molecule, far too high. The methods' agreement is therefore also counted without it."], "members": [{"member": "(0001), at a surface Al atom, with one top atom in four uncovered", "r²SCAN+rVV10": -0.77, "HSE06-D3(BJ)": -0.92, "rev-vdW-DF2": -0.77, "RPBE": -0.36, "ωB97M-V": -0.76}, {"member": "(0001)-2×2 with N adatoms, at a surface N adatom", "note": "Its own record lists a doubt.", "r²SCAN+rVV10": 0.04, "HSE06-D3(BJ)": -0.04, "rev-vdW-DF2": 0.02, "RPBE": 0.29, "ωB97M-V": 0.03}], "agreement": {"margin": 0.03, "all methods but RPBE": {"on_each_member's_sign": {"agree": 1, "disagree": 1}, "on_each_pair's_order": {"agree": 1, "disagree": 0}}, "all methods": {"on_each_member's_sign": {"agree": 1, "disagree": 1}, "on_each_pair's_order": {"agree": 1, "disagree": 0}}, "HSE06-D3(BJ) against r²SCAN+rVV10": {"on_each_member's_sign": {"agree": 1, "disagree": 1}, "on_each_pair's_order": {"agree": 1, "disagree": 0}, "mean_difference": -0.115, "mean_absolute_difference_as_percent_of_the_mean_size": 28.4, "mean_absolute_difference_in_changes_between_members_as_percent_of_their_mean_size": 8.6}, "rev-vdW-DF2 against r²SCAN+rVV10": {"on_each_member's_sign": {"agree": 1, "disagree": 0, "too_close_to_tell": 1}, "on_each_pair's_order": {"agree": 1, "disagree": 0}, "mean_difference": -0.01, "mean_absolute_difference_as_percent_of_the_mean_size": 2.5, "mean_absolute_difference_in_changes_between_members_as_percent_of_their_mean_size": 2.5}, "ωB97M-V against r²SCAN+rVV10": {"on_each_member's_sign": {"agree": 1, "disagree": 0, "too_close_to_tell": 1}, "on_each_pair's_order": {"agree": 1, "disagree": 0}, "mean_difference": 0.0, "mean_absolute_difference_as_percent_of_the_mean_size": 2.5, "mean_absolute_difference_in_changes_between_members_as_percent_of_their_mean_size": 2.5}, "RPBE against r²SCAN+rVV10": {"on_each_member's_sign": {"agree": 2, "disagree": 0}, "on_each_pair's_order": {"agree": 1, "disagree": 0}, "mean_difference": 0.33, "mean_absolute_difference_as_percent_of_the_mean_size": 81.5, "mean_absolute_difference_in_changes_between_members_as_percent_of_their_mean_size": 19.8}}}]}